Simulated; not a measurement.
{"formula": "InGa3As4", "space_group": "P-43m", "property": "self-trapping of a carrier as a small polaron", "of": {"carrier": "electron"}, "method": {"name": "r²SCAN+rVV10 supercell at one k-point, searched from several distortions in PBEsol, with the carrier's self-interaction avoided by taking its energy from an orbital of the distorted, neutral cell and its forces from a run with a twentieth of it", "program": "VASP 6.6.1, with our DFT code for the permittivities", "known_error": "In 34 cases in oxides and halides, of which only three were free holes, it agreed with measurement on whether a carrier traps itself."}, "notes": ["A starting distortion around a single atom was calculated for Ga and In, and for no other element."], "caution": "The crystal's structure or ground state is in some doubt; see the notes after the results.", "structure": {"cell": {"a": 5.757}, "sites": [["In", "1a", 0, 0, 0], ["Ga", "3c", 0, 0.5, 0.5], ["As", "4e", 0.2596, 0.2596, 0.2596]], "relaxed_in": "r²SCAN+rVV10", "starting_structure": "an ordered model of a disordered alloy, made by putting other elements into a structure from the Materials Project or the Crystallography Open Database and relaxing it with the learned potential PET-OMat"}, "values": {"trapping_energy_eV": 0.0}, "ground_state": {"method": "r²SCAN+rVV10", "program": "our DFT code", "energy_above_hull_meV_per_atom": 20, "magnetic_order": "none"}, "notes_on_the_results": {"notes": ["The supercell has 48 atoms, and its images lie 10.0 Å apart. In that cell, at one mean-value k-point, away from Γ, VASP relaxed three starting distortions with PBEsol, in which none bound the electron, and then the likeliest of them with r²SCAN+rVV10. In r²SCAN+rVV10, at that k-point, the undistorted cell's lowest empty orbital is 55% on Ga and 42% on As, counting only what lies within spheres about the atoms, which would miss much of it if it is s-like.", "No self-trapped electron was found. From the likeliest starting structure it spread too far to count as localised in both functionals, even when the forces that it exerts on the atoms were artificially increased. So the trapping energy is given as 0. A large polaron, wider than the cell, isn't ruled out.", "The remaining notes are on the crystal's structure and ground state.", "At its size, the gap in r²SCAN+rVV10 is typically 20 to 40% too narrow, by our tests, and can be under half the real one."]}, "run_times": {"this_property": ["Our DFT code, r²SCAN single point, 2 runs (8 atoms): 5 s (54 k-points) and 7 s (256 k-points) on 4 vCPUs (AMD EPYC).", "Our DFT code, r²SCAN single point with band energies, 2 runs (8 atoms, 128 k-points): 5 s (bands at 2 k-points) and 11 s (bands at 48 k-points) on 4 vCPUs (AMD EPYC).", "Our DFT code, r²SCAN DFPT Γ-point phonons, permittivity and Born charges with their ground state (8 atoms, 256 k-points, 256-point k-mesh for the density and further k-points of its own for the field's response): 33 s on 16 vCPUs (AMD EPYC)."]}}